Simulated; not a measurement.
{"formula": "SrMgPd2Al", "space_group": "I-4m2", "property": "relaxed structure and formation energy", "method": {"name": "r²SCAN", "program": "dft", "known_error": "On alloys and other crystals with few anions or none in our tests, it missed measured formation enthalpies by 0.05 eV per atom and volumes by 1.5% on average. Its competing phases and elements may have used any of our builds. Put on one zero, their energies agreed within 0.13 meV per atom in nine of ten, but about one magnetic run in fifty ended in another state."}, "notes": ["A learned potential took the relaxation's first steps, and DFT finished it. No distortion of lower symmetry was looked for, except any that an order of spins or orbitals brings, so the crystal may be unstable against one.", "The hull is built from a list of measured and predicted phases of these elements, in the same method. Most of those were relaxed by a learned potential and then loosely by DFT, which in a few left the potential's cell as it was.", "In our tests the cohesive energies of 22 transition metals missed by 0.4 eV per atom on average, and a compound carries its elements' errors in proportion.", "The states at the Fermi level are averaged over about 0.1 eV.", "Our list of phases has no other structure of this formula, so none was compared."], "values": {"formation_energy_eV_per_atom": -0.663, "energy_above_hull_meV_per_atom": 45, "cohesive_energy_eV_per_atom": 3.72, "band_gap_eV": 0.0, "states_at_fermi_level_per_eV_per_atom": 0.41, "unenhanced_sommerfeld_coefficient_mJ_per_K2_per_mol_of_atoms": 0.96, "density_g_per_cm3": 5.57, "volume_Å3_per_atom": 20.99, "magnetic_order": "none", "dimensions_of_bonding": 3, "is_polar": false, "nearest_neighbours_Å": {"Mg–Pd": 2.6, "Pd–Al": 2.6, "Sr–Pd": 3.33}, "neighbours": {"Sr": "8 Pd at 3.33 Å, 4 Mg at 3.57 Å and 4 Al at 3.57 Å", "Mg": "4 Pd at 2.60 Å, 4 Al at 3.03 Å and 4 Sr at 3.57 Å [distorted cuboctahedron]", "Pd": "2 Mg at 2.60 Å, 2 Al at 2.60 Å, 1 Pd at 2.77 Å and 4 Sr at 3.33 Å", "Al": "4 Pd at 2.60 Å, 4 Mg at 3.03 Å and 4 Sr at 3.57 Å [distorted cuboctahedron]"}, "lowest_mixture_of_other_formulas": [{"formula": "Sr2Pd2Al", "space_group": "C2/c", "share_of_atoms": 0.5, "formation_energy_eV_per_atom": -0.692, "structure_is_by_analogy": true}, {"formula": "Mg3Pd2Al", "space_group": "Fd-3m", "share_of_atoms": 0.3, "formation_energy_eV_per_atom": -0.647, "structure_is_by_analogy": true}, {"formula": "MgPd2Al", "space_group": "P4/mmm", "share_of_atoms": 0.2, "formation_energy_eV_per_atom": -0.838, "structure_is_from": "Alexandria"}], "energy_above_that_mixture_meV_per_atom": 45}, "structure": {"cell": {"a": 4.283, "c": 11.442}, "sites": [["Sr", "2a", 0, 0, 0], ["Mg", "2c", 0, 0.5, 0.25], ["Pd", "4e", 0, 0, 0.3791], ["Al", "2d", 0, 0.5, 0.75]], "relaxed_in": "r²SCAN", "before_relaxation": {"source": "a calculated one from the Alexandria database", "space_group": "I-4m2", "cell": {"a": 4.295, "c": 11.603}, "sites": [["Sr", "2a", 0, 0, 0], ["Mg", "2c", 0, 0.5, 0.25], ["Pd", "4e", 0, 0, 0.3792], ["Al", "2d", 0, 0.5, 0.75]]}}, "notes_on_the_results": {"notes": ["The formation energy is relative to fcc Sr (ferromagnetic in r²SCAN, unlike the real metal; the moments lower that metal by about 8 meV per Sr atom), hcp Mg, fcc Pd (ferromagnetic in r²SCAN, unlike the real metal; the moments lower that metal by about 10 meV per Pd atom) and fcc Al.", "The Sr₂Pd₂Al in the mixture lies 5 meV per atom below a measured form, which is in space group Fdd2 (COD 1561386).", "No lower state came from starting with parallel spins."]}, "run_times": {"relaxation_and_ground_state": ["The learned potential PET-MAD, first guess at the structure, which DFT may not use (5 atoms): 12 s on 4 vCPUs (AMD EPYC).", "r²SCAN single point, 5 runs (5 atoms): from 5 s (288 k-points, light settings) to 11 s (864 k-points) on 4 vCPUs (AMD EPYC), summing to 45 s.", "r²SCAN relaxation (5 atoms, 400 k-points, 4 steps): 15 s on 4 vCPUs (AMD EPYC).", "r²SCAN single point with band energies (5 atoms, 512 k-points, bands at 184 k-points): 22 s on 4 vCPUs (AMD EPYC).", "Together these used 6.3 vCPU-minutes."]}}